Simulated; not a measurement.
{"property": "capture of carriers at a defect's level", "host": "wurtzite AlN", "formula": "AlN", "space_group": "P6_3mc", "defect": "an interstitial H next to an interstitial N", "symbol": "H_i–N_i", "level": "(0/-1)", "series": ["Capture at the levels of H_i–N_i in wurtzite AlN", "Capture at the (0/-1) level of H_i in wurtzite AlN, alone and with a neighbouring defect", "Capture at the (0/-1) level of N_i in wurtzite AlN, alone and with a neighbouring defect"], "method": "Every value is calculated by DFT, and not measured, in our plane-wave PAW DFT code. Each is under its method's name: the screened hybrid HSE06; DD-r²SCAN, which is r²SCAN with a share of 1/ε∞ = 0.236 of unscreened exact exchange; the middle-range hybrid HISS; or plain r²SCAN, whose gap is too narrow. The cell has 160 sites, on r²SCAN's lattice, with one mean-value k-point and smooth cutoffs centred on 480 eV (HSE06 and HISS) and 510 eV (DD-r²SCAN and r²SCAN). Each charge's start came from a search of many sites, shapes and spins in r²SCAN and HSE06, on an earlier build. HSE06 relaxed those starts. To find two states that a downhill path joins, one charge's structure is then given the other charge and relaxed. Each method relaxed both states at those spins, and followed each along the line through the minima, with closed shells kept unpolarised. Lower electronic states were searched for at both minima's structures, and not at the other points. The points take a looser SCF tolerance than the default, which moved a test's energy by under 0.2 meV. Where the carrier leaves its orbital on the defect, the difference of the two curves is extended as a straight line. Levels have Kumagai and Oba's correction (Phys. Rev. B 89, 195205), and count from that method's own band edges. The ions beyond the cell are added, as a second vibration that a point charge displaces, to the relaxation energies, Huang–Rhys factors, light, barriers and cross-sections. Cross-sections follow Alkauskas, Yan and Van de Walle (Phys. Rev. B 90, 075202), on each method's anharmonic curves. All take HSE06's electron–phonon coupling with the bands within 26 meV of the edge, uncorrected for the cell's charge, and a point charge's Sommerfeld factor at HSE06's harmonic mean mass. That analysis is by our own code. There is no spin–orbit coupling, dispersion term, vibrational entropy or narrowing of the gap by vibrations.", "lab_check": {"result": "This kind missed most of the marks that were set before it was compared with measurements. Only its levels passed. The figures are HSE06's, mostly for Si, Ge and GaN, and no gate oxide or silicon nitride was checked.", "levels": "Passed in HSE06 and DD-r²SCAN, and missed in the other two. 55 of 57 were found, and missed by 0.13 eV on average (10% of the gap), and by up to 0.67. DD-r²SCAN's missed by 0.13, HISS's by 0.18 and r²SCAN's by 0.28. Differences within a host missed by 0.14 eV, which is 90% of their mean size, though those over 0.2 eV had the right sign in 93% of pairs. The only three in oxides (Ga₂O₃ and ZnO) were all about 0.4 eV too shallow (34 to 71% of their depth). HSE06's gaps of GaN and AlN are 8% too narrow, and the other hybrids' 5 to 16% too wide. Oxides' gaps may be further off.", "relaxation_energies": "Missed. 20 were too large by 0.17 eV on average (53% of the measured mean), as an offset and not a factor, and the other hybrids' were larger still. In GaN about 0.07 eV of that comes from how the measured ones are defined. Changes within a host were good to 28%, and those over 0.1 eV had the right sign in 96% of pairs. Ten phonon energies were 37% too low, largely as they leave out the ions beyond the cell.", "light": "Missed. All 16 energies were too low, by 0.45 eV on average (17%; DD-r²SCAN's missed by 12% and HISS's by 11%) and by up to 1.3 in ZnO, though changes over 0.2 eV within a host all had the right sign. Ten widths in GaN were within 11% on average, but their order was unreliable.", "cross_sections": "Missed badly. 30 of 44 got a value. The 16 that release under three times their relaxation energy were off by a median factor of 10, and by up to 10⁵. The other 14 were off by a median factor of about 6,000, and by up to 10¹⁰ or more, nearly all too low, as were all 7 at attractive centres.", "barriers": "Missed. The cross-sections' own had a value for only 11, which missed by 0.02 eV on average, or as much as their size. Of the 16 classical barriers on the curves, 8 were under 0.1 eV, and the rest were 0.12 to 2.3 eV. So a high barrier or a small cross-section here doesn't show that the real capture is slow."}, "known_error": "A random sample, of 69 levels of 25 defects, was repeated in HSE06 in a cell about twice as large, at one k-point. In gaps over 2 eV the levels moved by 0.3% of the gap on average, the relaxation energies by 1.5% of their mean and the barriers by 5% of theirs. In narrower gaps those were 1.3%, 7% and 27%, the last mostly in a few cases. Cross-sections typically moved under twofold, but at worst by over 10⁵ (in Ge). By the later, fuller set of those repeats, about one in nine distances between the minima, and one in seven Huang–Rhys factors, moved by 10% or more. Searching 26 crossings in all coordinates changed their barriers by about 20% of their mean, and lowered 5 by over 0.1 eV. In a small cell, VASP's HSE06 repeated 172 sums of the two relaxation energies to 0.3% of their mean in the wider gaps, and to 0.5% in the narrower. In one more it ended in another electronic state, and was 55% higher. A barrier that rests on an extended curve is rough. Searching 61 defects again, with three times the random moves, found a lower state at 7 of their 183 stable charges (4%).", "definitions": "Q is the mass-weighted distance along the straight line from the higher charge's minimum (x = 0) to the lower's (x = 1). A charge's relaxation energy is its energy at the other's structure above its own minimum. Its phonon energy is from the cell's curvature along Q about that minimum, and its Huang–Rhys factor counts the phonons in its relaxation. A barrier on the curves is the least classical energy at which the two states meet, with the carrier at its band's edge. Tunnelling or a crossing off the line can make a real activation energy far lower, and a repulsive centre's field adds to it. Marcus's is (released − λ)²/4λ, for the mean relaxation energy λ, where the two are within twofold. A capture is inverted if it releases more than the final charge's relaxation energy. Light's energies are vertical ones, between the level and that band's edge. They're given where they lie in the gap and both charges keep the carrier on the defect, and don't show that it glows. A width is at half height, for a Gaussian. It takes one vibration along the line for all those in the cell, and so is narrower than they would give wherever soft and stiff ones both take part. A cross-section is for direct capture by many phonons alone, into one final structure, and is the coefficient over √(3kT/m), with the density-of-states mass. It leaves out capture through excited or hydrogen-like states, other vibrations, Auger capture and light, so a real one can be far larger. The carrier is taken to be in its band, though many oxides trap holes by themselves. A host's atom between the sites, with an empty site beside it, has sometimes just swung aside by about 1 Å, with its bonds whole. A small v is a vacancy.", "notes_with_values_in_HSE06_unless_they_name_another_method": ["Some of these results are doubtful; see the notes after them."], "band_gap_eV": {"HSE06": 5.59, "DD-r²SCAN": 6.65, "HISS": 6.62, "r²SCAN": 4.91}, "level_above_valence_band_eV": {"HSE06": 5.45, "DD-r²SCAN": 5.87, "HISS": 6.06, "r²SCAN": 4.67}, "distance_between_the_minima_u½Å": {"HSE06": 3.83, "DD-r²SCAN": 3.86, "HISS": 3.88, "r²SCAN": 3.84}, "longest_move_of_an_atom_Å": {"HSE06": 0.53, "DD-r²SCAN": 0.53, "HISS": 0.54, "r²SCAN": 0.53}, "part_of_each_relaxation_energy_from_ions_beyond_the_cell_eV": 0.2, "states": [{"charge": 0, "net_spin_μB": 0, "structure_in_HSE06": "Of the host's other atoms, these have drawn apart: Al–N from 1.90 to 2.98 Å.", "relaxation_energy_eV": {"HSE06": 3.57, "DD-r²SCAN": 3.7, "HISS": 4.0, "r²SCAN": 3.24}, "phonon_energy_meV": {"HSE06": 60, "DD-r²SCAN": 61, "HISS": 63, "r²SCAN": 59}, "Huang_Rhys_factor": {"HSE06": 58.0, "DD-r²SCAN": 59.0, "HISS": 62.0, "r²SCAN": 53.0}}, {"charge": -1, "net_spin_μB": 1, "structure_in_HSE06": "One N lies between the sites, with 4 Al at 1.76 to 1.94 Å and 1 N at 2.00 Å. One H lies between the sites, with 1 N at 1.01 Å. Those two atoms are 2.81 Å apart. Of the host's other atoms, these have drawn apart: Al–N from 1.89 to 3.16 Å.", "relaxation_is_a_rough_one_from_an_extended_curve_in": "HSE06, DD-r²SCAN, HISS and r²SCAN", "relaxation_energy_eV": {"HSE06": 3.23, "DD-r²SCAN": 3.72, "HISS": 3.8, "r²SCAN": 3.19}, "phonon_energy_meV": {"HSE06": 55, "DD-r²SCAN": 57, "HISS": 58, "r²SCAN": 55}, "Huang_Rhys_factor": {"HSE06": 56.0, "DD-r²SCAN": 64.0, "HISS": 64.0, "r²SCAN": 56.0}}], "electron_capture": {"reaction": "H_i–N_i(0) + e⁻ → H_i–N_i(-1)", "centre": "neutral", "energy_released_eV": {"HSE06": 0.15, "DD-r²SCAN": 0.78, "HISS": 0.56, "r²SCAN": 0.23}, "barrier_rests_on_an_extended_curve_in": "DD-r²SCAN", "Marcus's_barrier_eV": {"HSE06": 0.78, "DD-r²SCAN": 0.58, "HISS": 0.71, "r²SCAN": 0.69}, "absorbed_light_that_frees_the_carrier_eV": {"HSE06": 3.72, "DD-r²SCAN": 4.48, "HISS": 4.56, "r²SCAN": 3.48}, "doubts_on_the_cross_section": "The coupling along the line is very weak, as it is where symmetry forbids it, so other vibrations, or a band just past the edge, may carry the capture.", "direct_multiphonon_cross_section_at_300_K_cm²": {"HSE06": "under 1e-24", "DD-r²SCAN": "under 1e-24", "HISS": "under 1e-24", "r²SCAN": "under 1e-24"}, "in_HSE06": {"coupling_eV_per_u½Å": 0.0013, "coupling_taken_at": "H_i–N_i(-1)", "Sommerfeld_factor_at_300_K": 1.0}}, "hole_capture": {"reaction": "H_i–N_i(-1) + h⁺ → H_i–N_i(0)", "centre": "attractive", "energy_released_eV": {"HSE06": 5.45, "DD-r²SCAN": 5.87, "HISS": 6.06, "r²SCAN": 4.67}, "barrier_on_the_curves_eV": {"HSE06": "not found, as the level stops moving", "DD-r²SCAN": "not found, as the level stops moving", "HISS": "not found, as the level stops moving", "r²SCAN": "not found, as the level stops moving"}, "Marcus's_barrier_eV": {"HSE06": 0.31, "DD-r²SCAN": 0.31, "HISS": 0.3, "r²SCAN": 0.16}, "emitted_light_eV": {"HSE06": 1.88, "DD-r²SCAN": 2.17, "HISS": 2.06, "r²SCAN": 1.43}, "its_width_at_0_K_eV": {"HSE06": 0.61, "DD-r²SCAN": 0.62, "HISS": 0.65, "r²SCAN": 0.56}, "no_cross_section": "The curves give none."}, "agreement_between_methods": {"the_level_lies": {"in the gap's upper half": "HSE06, DD-r²SCAN, HISS and r²SCAN"}, "the_electron's_capture_is": {"not inverted": "HSE06, DD-r²SCAN, HISS and r²SCAN"}, "the_hole's_capture_is": {"inverted": "HSE06, DD-r²SCAN, HISS and r²SCAN"}, "range_of_λ_among_the_hybrids_as_percent_of_its_mean": 14}, "atoms_in_HSE06": {"orbital_that_takes_the_carrier": "By Löwdin's projections at x = 0.4 and one k-point, which can make like atoms differ, it has 31% on N2 (mostly p) and 23% on N1 (mostly p), and 5% on the half of the atoms that is furthest from the defect.", "bonds_and_near_distances_that_change_most_Å_from_0_to_-1": ["Al3–N1 2.563 → 1.951", "N2–N1 1.445 → 2.000", "Al6–N2 2.403 → 1.932", "N2–Al2 2.103 → 1.943", "N2–Al3 1.836 → 1.936", "Al3–N5 1.863 → 1.950"], "columns": "atom | place at x = 0, in Å from the defect's middle | move to x = 1, in Å | moments at x = 0 and 1, in μB | Bader charges likewise", "nearest_atoms": ["H1 | -0.50 0.07 -0.05 | -0.37 0.21 -0.10 | 0.00 0.03 | 0.30 0.26", "N1 | 0.50 -0.07 0.05 | -0.51 -0.13 0.01 | 0.00 0.18 | -1.26 -1.81", "N2 | 0.66 -0.82 1.27 | 0.29 0.05 0.44 | 0.00 0.51 | -1.63 -1.93", "Al1 | 0.69 -0.56 -1.69 | -0.10 0.00 0.10 | 0.00 0.01 | 2.49 2.49", "Al2 | 0.69 1.28 1.32 | -0.02 -0.17 -0.01 | 0.00 0.02 | 2.50 2.50", "N3 | -2.39 -0.62 0.68 | -0.11 0.01 0.02 | 0.00 0.00 | -2.46 -2.46", "N4 | -0.90 2.14 0.69 | -0.02 0.01 0.02 | 0.00 0.00 | -2.47 -2.46", "Al3 | -0.97 -1.64 1.44 | 0.16 0.18 -0.13 | 0.00 0.02 | 2.48 2.50", "Al4 | -2.42 -0.62 -1.24 | -0.02 -0.01 0.02 | 0.00 0.01 | 2.48 2.48", "Al5 | -0.87 2.12 -1.24 | 0.01 -0.01 0.03 | 0.00 0.01 | 2.48 2.48", "Al6 | 0.66 -0.60 3.67 | 0.02 -0.01 -0.04 | 0.00 0.03 | 2.49 2.50", "N5 | -0.95 -1.56 3.30 | -0.03 0.03 -0.05 | 0.00 0.00 | -2.48 -2.47", "N6 | 2.27 -1.55 3.26 | 0.12 -0.06 0.10 | 0.00 0.10 | -2.48 -2.40"]}, "curves_in_HSE06": {"columns": "x | Q in u½Å | the cell's energy in eV above its own minimum, of H_i–N_i(0) | of H_i–N_i(-1). Brackets mark a point that the curve leaves out, as one charge's electrons are changing their state there or before it, and a dash one that wasn't obtained.", "points": ["-0.62 | -2.36 | 2.552 | (3.439)", "-0.45 | -1.71 | 1.386 | (2.291)", "-0.29 | -1.13 | 0.604 | (1.519)", "-0.16 | -0.60 | 0.169 | (1.092)", "0.00 | 0.00 | 0.000 | (0.930)", "0.20 | 0.77 | 0.241 | (1.175)", "0.40 | 1.53 | 0.853 | 1.357", "0.60 | 2.30 | 1.663 | 0.722", "0.80 | 3.07 | 2.526 | 0.199", "1.00 | 3.83 | 3.370 | 0.000", "1.17 | 4.49 | 4.114 | 0.169", "1.32 | 5.06 | 4.861 | 0.622", "1.47 | 5.63 | 5.825 | 1.424", "1.62 | 6.20 | (7.103) | 2.625"]}, "host_crystal": {"primitive_cell_Å": ["3.1071 0.0000 0.0000", "-1.5536 2.6908 0.0000", "0.0000 0.0000 4.9789"], "supercell_matrix": [[-4, 0, 0], [1, -2, 2], [2, 5, 0]], "nearest_image_Å": 12.4, "means_over_directions_in_r²SCAN": {"optical_permittivity": 4.24, "static_permittivity": 8.23, "mean_longitudinal_optical_phonon_meV": 113}, "masses_of_one_band_and_valley_in_HSE06": {"electron": {"density_of_states": 0.3, "harmonic_mean": 0.3}, "hole": {"density_of_states": 1.6, "harmonic_mean": 0.64}}}, "notes_on_the_results": {"notes_with_values_in_HSE06_unless_they_name_another_method": ["H_i–N_i(-1) is never the lowest charge (a negative U), by at least 1.05 eV: 0 and -2 are equal at 4.40 eV from the valence band's edge.", "In HSE06, DD-r²SCAN, HISS and r²SCAN the level stops moving along the line before it reaches the valence band. An excited state, which an extended curve may follow, or other motions could still take it there, so this doesn't show that holes are captured slowly."]}, "run_times": ["HSE06 relaxation and search for lower electronic states in our DFT code, 3 runs (162 atoms): 17 to 26 s each on one H100.", "HSE06 in our DFT code: both charges' relaxations, the points of both curves, and the searches for lower electronic states (162 atoms): 115 s on one H100.", "HSE06 relaxation of the perfect supercell, and band edges in the primitive cell, in our DFT code (160 atoms): 16 s on one H200.", "HSE06 electron–phonon couplings with the band edges in our DFT code (162 atoms): 56 s on one H100.", "DD-r²SCAN in our DFT code: both charges' relaxations, the points of both curves, and the searches for lower electronic states (162 atoms): 149 s on one H100.", "DD-r²SCAN relaxation of the perfect supercell, and band edges in the primitive cell, in our DFT code (160 atoms): 17 s on one H200.", "HISS in our DFT code: both charges' relaxations, the points of both curves, and the searches for lower electronic states (162 atoms): 162 s on one H100.", "HISS relaxation of the perfect supercell, and band edges in the primitive cell, in our DFT code (160 atoms): 34 s on one H200.", "r²SCAN in our DFT code: both charges' relaxations, the points of both curves, and the searches for lower electronic states (162 atoms): 584 s on 32 vCPUs (AMD EPYC 9755).", "r²SCAN relaxation of the perfect supercell, and band edges in the primitive cell, in our DFT code (160 atoms): 12 s on one H200."]}